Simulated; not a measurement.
{"formula": "CuAl", "space_group": "C2/m", "property": "optical response and colour of a metal", "method": {"name": "r²SCAN", "program": "dft", "known_error": "In our tests on 21 metals, its reflectance near 633 nm missed the measured one by 4 percentage points in the median, but by 19 to 28 in copper, TiN and AuAl₂, and in an earlier test by 38 in VN."}, "notes": ["The spectrum is that of independent particles, without local fields or spin–orbit coupling. The free electrons' damping isn't calculated, but taken as 0.1 eV. The transitions between bands are smeared by 0.1 eV, and their lifetimes, which would smooth peaks and dips, are left out.", "A reflectance is a flat surface's at normal incidence, and the colour is that of its mirror reflection in daylight. They and ε are means over polarisations. The film is free-standing and has that mean ε, and the sunlight is AM1.5G. The sphere is far smaller than the wavelength, and a value for a range is a mean over photon energy.", "r²SCAN puts the filled d bands of Cu too high, so any transitions from them begin too low, in a true metal by some tenths of an eV.", "The lowest plasmon is taken as the first energy at which ε₁ rises through zero with an ε₂ under 2, or under 5 if that zero is sharp. The strongest peak of energy loss can lie far higher. Over 8 eV ε₁ often grazes zero, so the plasmon can be many eV wide, and another zero could have counted. Its energy hasn't been tested against measurement.", "The remaining notes are on the crystal's structure and ground state.", "A crystal with this formula and space group has been made, but this one began from another, predicted structure, and needn't have the same arrangement of atoms."], "structure": {"cell": {"a": 9.453, "b": 2.748, "c": 4.421, "beta": 114.21}, "sites": [["Cu", "4i", 0.1305, 0, 0.3019], ["Al", "4i", 0.382, 0, 0.1982]], "relaxed_in": "r²SCAN", "starting_structure": "a calculated one from the Alexandria database"}, "values": {"unscreened_plasma_energy_of_free_electrons_eV": 6.52, "least_unscreened_plasma_energy_over_polarisations_eV": 5.96, "polarisation_of_plasmon_and_onset": "in the direction in which the crystal conducts best", "lowest_plasmon_eV": 16.91, "interband_onset_eV": null, "reflectance_percent": {"450 nm": 71, "550 nm": 70, "633 nm": 67, "650 nm": 67}, "permittivity_at_633_nm": {"ε1": -6.2, "ε2": 39}, "interband_ε2": {"0.5 eV": 43, "0.75 eV": 41, "1 eV": 34, "1.25 eV": 33, "1.5 eV": 37, "2 eV": 38, "3 eV": 17, "5 eV": 6.4}, "plasmonic_quality_−ε1/ε2_at_633_nm": 0.16, "colour_CIELAB": {"L*": 87, "a*": -1, "b*": -1, "C*": 2}, "sunlight_absorbed_by_an_opaque_piece_percent": 31, "daylight_through_a_10_nm_film_percent": 10, "width_of_hyperbolic_range_eV": 0.0, "absorption_of_a_small_sphere_in_water_um2_per_um3": {"400 to 700 nm": 8.2, "700 to 1350 nm": 3.6}, "mean_interband_ε2_from_800_to_2500_nm": 37}, "ground_state": {"method": "r²SCAN", "program": "dft", "energy_above_hull_meV_per_atom": 66, "magnetic_order": "none"}, "notes_on_the_results": {"notes": ["The free electrons' plasma energy is 6.52 eV (7.2 perpendicular to the bc plane, 6.3 along c and 6.0 along b). The plasmon is given for light polarised in the direction in which the crystal conducts best. With the transitions between bands, the lowest plasmon lies at 16.91 eV, where that polarisation's ε₁ rises through zero and ε₂, with the free electrons' part, is 0.52.", "Up to 8 eV, the mean ε₂ of the transitions between bands has local peaks of 44 at 0.6 eV and 40 at 1.7 eV. For light polarised in the direction in which the crystal conducts best, the ε₂ of the transitions between bands is already over 1 at 0.3 eV, the lowest energy that is looked at, so no onset is given. A clear window, in which it stays under 1 just above the plasmon, is looked for only where the plasmon lies under 5 eV.", "At 633 nm, by axis, ε is −12 + 34i nearly perpendicular to the bc plane, −9.6 + 43i along b and 3.2 + 40i at 8° from c. Depending on the polarisation, the reflectance runs from 63 to 69%, a contrast of 5 points by the unrounded values.", "The absorption of a small sphere of it in water has no strong, clear peak between 0.5 and 5 eV, but rises to 81 μm² per μm³ by 5 eV. The sphere's plasmon needs ε₁ near −3.5 and a small ε₂.", "From 1.13 eV to 2.07 eV, ε₁ is negative for one polarisation and positive for another. But to count as hyperbolic it has to be larger in size than ε₂ in both, and no such range is 0.05 eV wide. Within that stretch it comes nearest at 1.47 eV, where ε is −18 + 42i perpendicular to the bc plane and 12 + 31i along c.", "The remaining notes are on the crystal's structure and ground state.", "The crystal lies 66 meV per atom above another structure of this formula, a measured one (COD 9017528) in space group C2/m too but with its atoms arranged differently."]}, "run_times": {"this_property": ["r²SCAN single point with independent-particle optics (4 atoms, 1,152 k-points, 18 empty bands): 19 min on 4 vCPUs (AMD EPYC)."]}}